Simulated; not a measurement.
{"formula": "CoMnO4", "space_group": "C2/m", "property": "magnetic ground state among collinear orders", "method": {"name": "r²SCAN+U+rVV10 (U = 2.3 eV on Co and 1.7 eV on Mn)", "program": "dft", "known_error": "On oxides and halides with a U in our tests, it told rightly whether a magnet has a net moment or is an antiferromagnet in 158 of 184, missed measured ordered moments by 0.3 μB on average, and gave an order to 10 of 11 that really have none. Its competing phases and elements may have used any of our builds. Put on one zero, their energies agreed within 0.13 meV per atom in nine of ten, but about one magnetic run in fifty ended in another state."}, "notes": ["The moments are spins alone, and a site's is that within a sphere whose radius is about 0.4 of its atom's shortest bond.", "A label such as O1 counts that element's sites, in the structure's order.", "In our tests on oxides, the gap in r²SCAN with a U missed measured ones by 0.5 eV on average, and was about as often too wide as too narrow."], "caution": "Some of these results are doubtful; see the notes after them.", "values": {"magnetic_order": "ferromagnetic", "kind_of_order_is_decided_in_this_method": false, "net_moment_μB_per_formula_unit": 4.0, "magnetisation_T": 0.76, "site_moments_μB": {"Co": 1.14, "Mn": 2.67, "O1": -0.05, "O2": -0.1}, "list_of_orders": [{"order": "parallel spins", "energy_meV_per_magnetic_atom": 0}, {"order": "spins opposed in 1/4 of the Co–Mn pairs at 2.83 Å, none at 4.39 Å and 1/4 of the Co–Co pairs at 5.21 Å", "energy_meV_per_magnetic_atom": 0.9}, {"order": "spins opposed in none of the Co–Mn pairs at 2.83 Å, all at 4.39 Å and all of the Co–Co pairs at 5.21 Å", "energy_meV_per_magnetic_atom": 1.0}, {"order": "Co opposed to Mn (spins opposed in all of the Co–Mn pairs at 2.83 Å, all at 4.39 Å and none of the Co–Co pairs at 5.21 Å)", "energy_meV_per_magnetic_atom": 12.4}]}, "structure": {"cell": {"a": 10.033, "b": 2.844, "c": 4.892, "beta": 118.9}, "sites": [["Co", "2a", 0, 0, 0], ["Mn", "2d", 0, 0.5, 0.5], ["O", "4i", 0.1075, 0, 0.4371], ["O", "4i", 0.3929, 0, 0.0571]], "relaxed_in": "r²SCAN+U+rVV10 (U = 2.3 eV on Co and 1.7 eV on Mn)", "starting_structure": "a calculated one from the Alexandria database"}, "ground_state": {"method": "r²SCAN+U+rVV10", "program": "dft", "energy_above_hull_meV_per_atom": 147}, "notes_on_the_results": {"notes": ["By their coarse meshes of k-points, the list's energies can be several meV off.", "Another structure of this formula, one from the Materials Project in space group Cmmm, lies 54 meV per atom below the crystal.", "The magnetic order is undecided, since the lowest states are too close to rank with confidence. One of them has opposed spins and no net moment, and the values are for another.", "This is the lowest state found from 21 collinear starts. The list's distances and energies, per Co or Mn atom, are from rougher runs with fewer k-points, on the structure relaxed from parallel spins. With the two compared states relaxed and with the full k-points, the best other state lies within 0.1 meV per Co or Mn atom of it. The gap depends on the order: in r²SCAN+U+rVV10 and on the same k-points, another state, with opposed spins and no net moment, has a gap that is 0.36 eV wider. The list leaves out further states, from +3.3 up.", "The electrons with a U may settle in several states, and this is the lowest that a search found in this cell. A run that starts from free atoms' orbitals, with high parallel spins, ends instead in a metal. That lies 188 meV per atom above the lowest state that a search of the orbitals finds, with both on a starting guess that a learned potential had relaxed and DFT hadn't."]}}